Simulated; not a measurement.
{"formula": "K2NaRuF6", "space_group": "P2_1/c", "property": "Bader charges", "method": {"name": "r²SCAN, with Bader's analysis of the density", "program": "our DFT code", "known_error": "In our tests on over 100 crystals, our DFT code's and VASP's mean charges of an element differed by 0.01 e in the median, and by about 0.3 e at most, in perchlorates, where our DFT code's match a calculation with all the electrons."}, "notes": ["A Bader charge is not an oxidation state: in a salt it's usually smaller, and in an alloy it also counts how the atoms share the space.", "Our own script averages the atoms' charges, and gives any maximum of the density on a bond between two like atoms of a non-metal or metalloid to those atoms.", "The remaining notes are on the crystal's structure and ground state.", "r²SCAN can choose the wrong magnetic order, or give one to a crystal that really has none."], "caution": "The crystal's structure or ground state is in some doubt; see the notes after the results.", "values": {"mean_charges_e": {"K": 0.9, "Na": 0.9, "Ru": 1.78, "F": -0.75}, "mean_basin_volumes_Å3": {"K": 18.9, "Na": 7.4, "Ru": 12.0, "F": 14.8}}, "structure": {"cell": {"a": 5.848, "b": 5.846, "c": 10.353, "beta": 124.48}, "sites": [["K", "4e", 0.2498, 0.0116, 0.75], ["Na", "2a", 0, 0, 0], ["Ru", "2d", 0.5, 0, 0.5], ["F", "4e", 0.242, 0.0016, 0.2608], ["F", "4e", 0.2346, 0.6964, 0.0096], ["F", "4e", 0.3135, 0.2248, 0.0096]], "relaxed_in": "r²SCAN", "starting_structure": "a calculated one from the Open Quantum Materials Database"}, "ground_state": {"method": "r²SCAN", "program": "our DFT code", "energy_above_hull_meV_per_atom": 0, "magnetic_order": "antiferromagnetic", "kind_of_order_is_decided_in_this_method": false}, "notes_on_the_results": {"notes": ["The remaining notes are on the crystal's structure and ground state.", "The magnetic order is undecided, since the lowest states are too close to rank with confidence.", "The gap depends on the order: in r²SCAN and on the same k-points, another state, with a net moment of 1.0 μB per formula unit, has a gap that is 0.06 eV narrower.", "Without a U, the gap in r²SCAN of a compound with moments on an open d shell can be several times too narrow.", "The ground state leaves out spin–orbit coupling, which is strong on Ru, and can change or remove the moments, and with them the order and any gap."]}, "run_times": {"this_property": ["Our DFT code, r²SCAN single point with Bader charges (40 atoms, 75 k-points, spin-polarised): 77 s on 16 vCPUs (Intel Xeon)."]}}